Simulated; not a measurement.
{"formula": "(C2H10N2)(C4H2O4)", "space_group": "P-1", "property": "band gap under pressure", "method": {"name": "r²SCAN+rVV10, from cells of slightly less and more volume with the shape and atoms relaxed, at 0 K", "program": "dft", "known_error": "In our tests of r²SCAN on nine mostly stiff crystals without moments, the gap's dE/d ln V was on average 1.0 eV from the measured one and its dE/dP 7 meV per GPa, though a soft crystal's error per GPa can be many times that."}, "notes": ["Its molecules, chains or layers are only weakly bound to one another, so the modulus, and any slope per GPa, is rough.", "The remaining notes are on the crystal's structure and ground state.", "In a crystal of molecules, the gap in r²SCAN+rVV10 was typically 35 to 45% narrower than by G₀W₀ in our tests."], "caution": "Some of these results are doubtful; see the notes after them.", "structure": {"cell": {"a": 5.011, "b": 5.602, "c": 7.076, "alpha": 89.95, "beta": 103.52, "gamma": 100.99}, "sites": [["C", "2i", 0.1031, 0.4191, 0.0406], ["C", "2i", 0.1137, 0.0475, 0.5688], ["C", "2i", 0.3265, 0.9048, 0.6649], ["H", "2i", -0.0015, 0.2289, 0.0358], ["H", "2i", 0.1024, 0.4593, 0.3308], ["H", "2i", 0.1549, 0.2396, 0.6119], ["H", "2i", 0.262, 0.4324, 0.9566], ["H", "2i", 0.3262, 0.6868, 0.2542], ["H", "2i", 0.4133, 0.411, 0.2933], ["O", "2i", 0.2661, 0.6741, 0.6404], ["O", "2i", 0.4427, 0.9804, 0.2366], ["N", "2i", 0.2436, 0.498, 0.2444]], "relaxed_in": "r²SCAN+rVV10", "starting_structure": "a measured one from the Crystallography Open Database"}, "values": {"gap_slope_with_pressure_meV_per_GPa": -7.4, "gap_slope_with_log_volume_eV": 0.18, "least_direct_gap_slope_with_log_volume_eV": 0.44, "hydrostatic_bulk_modulus_GPa": 24.2}, "ground_state": {"method": "r²SCAN+rVV10", "program": "dft", "energy_above_hull_meV_per_atom": 125, "band_gap_eV": 3.39, "magnetic_order": "none"}, "notes_on_the_results": {"notes": ["With 2% less and more volume (steps of 0.02 in ln V), and the shape and atoms relaxed, the pressure changes by +0.52 and −0.45 GPa, which is a bulk modulus of 24.2 GPa. Each 1% of volume changes a by 0.31%, b by 0.19% and c by 0.63%, and the angles too.", "The r²SCAN+rVV10 gap changes by −3 meV when squeezed and by +4 meV when stretched, so dE/d ln V is 0.18 eV and dE/dP is −7.4 meV per GPa.", "The least direct gap changes by −8 meV when squeezed and by +10 meV when stretched, so its dE/d ln V is 0.44 eV and its dE/dP is −18.1 meV per GPa.", "A slope of under 1 eV in the volume is within the method's error, so even its sign is unsure."]}, "run_times": {"this_property": ["r²SCAN+rVV10 relaxation in a fixed cell, 11 runs (24 atoms, 224 k-points): from 10 s (3 steps) to 47 s (4 steps) on 16 vCPUs, summing to 3.9 min.", "r²SCAN+rVV10 single point with band energies, 3 runs (24 atoms, 60 k-points): from 5 s to 7 s (both of those: bands at 96 k-points) on 16 vCPUs, summing to 18 s.", "Together these used 68 vCPU-minutes."]}}